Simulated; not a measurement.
{"formula": "V2IrPt5", "space_group": "Amm2", "property": "relaxed structure and formation energy", "method": {"name": "r²SCAN", "program": "our DFT code", "known_error": "On magnetic metals in our tests, it missed measured formation enthalpies by 0.08 eV per atom and volumes by 2% on average. Its competing phases and elements may have used any of our builds. Put on one zero, their energies agreed within 0.13 meV per atom in nine of ten, but about one magnetic run in fifty ended in another state."}, "notes": ["A learned potential took the relaxation's first steps, and DFT finished it. No distortion of lower symmetry was looked for, except any that an order of spins or orbitals brings, so the crystal may be unstable against one.", "The values with spin–orbit coupling rest on a further run, with no atom moved and the spins started along c. All the others leave it out. In our tests on six compounds, our DFT code and VASP differed by 0.01 eV per atom on average in the coupling's effect on the formation energy.", "The hull is built from a list of measured and predicted phases of these elements, in the same method. Most of those were relaxed by a learned potential and then loosely by DFT, which in a few left the potential's cell as it was.", "In our tests the cohesive energies of 22 transition metals missed by 0.4 eV per atom on average, and a compound carries its elements' errors in proportion.", "The states at the Fermi level are averaged over about 0.1 eV.", "A label such as V1 counts that element's sites, in the structure's order.", "The formation energy is relative to bcc V, fcc Ir and fcc Pt.", "Our list of phases has no other structure of this formula, so none was compared.", "r²SCAN can give a metal moments that are too large, or that the real one lacks, and can choose the wrong order."], "caution": "Some of these results are doubtful; see the notes after them.", "structure": {"cell": {"a": 4.464, "b": 5.464, "c": 9.553}, "sites": [["V", "2a", 0, 0, 0], ["V", "2b", 0.5, 0, 0.3405], ["Ir", "2a", 0, 0, 0.5014], ["Pt", "2b", 0.5, 0, 0.8407], ["Pt", "4d", 0, 0.2452, 0.2529], ["Pt", "4e", 0.5, 0.25, 0.0856]], "relaxed_in": "r²SCAN", "before_relaxation": {"source": "a calculated one from the Open Quantum Materials Database", "space_group": "Amm2", "cell": {"a": 4.449, "b": 5.499, "c": 9.595}, "sites": [["V", "2a", 0, 0, 0], ["V", "2b", 0.5, 0, 0.3407], ["Ir", "2a", 0, 0, 0.4998], ["Pt", "2b", 0.5, 0, 0.8418], ["Pt", "4d", 0, 0.244, 0.2522], ["Pt", "4e", 0.5, 0.2494, 0.085]]}}, "values": {"formation_energy_eV_per_atom": -0.47, "energy_above_hull_meV_per_atom": 59, "cohesive_energy_eV_per_atom": 6.08, "band_gap_eV": 0.0, "states_at_fermi_level_per_eV_per_atom": 0.98, "unenhanced_sommerfeld_coefficient_mJ_per_K2_per_mol_of_atoms": 2.31, "density_g_per_cm3": 18.1, "volume_Å3_per_atom": 14.56, "magnetic_order": "ferrimagnetic", "kind_of_order_is_decided_in_this_method": false, "net_moment_μB_per_formula_unit": 0.74, "formation_energy_with_spin_orbit_eV_per_atom": -0.46, "band_gap_with_spin_orbit_eV": 0.0, "states_at_fermi_level_with_spin_orbit_per_eV_per_atom": 0.97, "dimensions_of_bonding": 3, "is_polar": true, "nearest_neighbours_Å": {"Pt–Pt": 2.68, "V–Pt": 2.7, "V–Ir": 2.71}, "neighbours": {"V1": "10 Pt (2 at 2.70, 6 at 2.74 and 2 at 2.76 Å) and 2 Ir at 2.73 Å [anticuboctahedron]", "V2": "2 Ir at 2.71 Å and 10 Pt (2 at 2.71, 6 at 2.73 and 2 at 2.79 Å) [anticuboctahedron]", "Ir": "4 V (2 at 2.71 and 2 at 2.73 Å) and 8 Pt (2 at 2.73, 4 at 2.74 and 2 at 2.78 Å) [anticuboctahedron]", "Pt1": "4 V (2 at 2.70 and 2 at 2.73 Å) and 8 Pt (2 at 2.71, 4 at 2.76 and 2 at 2.79 Å) [anticuboctahedron]", "Pt2": "6 Pt at 2.68 to 2.78 Å, 2 Ir at 2.73 and 2.78 Å and 4 V (2 at 2.73, 1 at 2.74 and 1 at 2.76 Å) [anticuboctahedron]", "Pt3": "6 Pt at 2.71 to 2.79 Å, 4 V (1 at 2.71, 2 at 2.74 and 1 at 2.79 Å) and 2 Ir at 2.74 Å [anticuboctahedron]"}, "shortest_distances_of_other_pairs_Å": {"V–V": 3.84}, "lowest_mixture_of_other_formulas": [{"formula": "VPt3", "space_group": "Pm-3m", "share_of_atoms": 0.833, "formation_energy_eV_per_atom": -0.524, "structure_is_from": "the Materials Project"}, {"formula": "VIr3", "space_group": "P6_3/mmc", "share_of_atoms": 0.167, "formation_energy_eV_per_atom": -0.554, "structure_is_from": "the Materials Project"}], "energy_above_that_mixture_meV_per_atom": 59}, "notes_on_the_results": {"notes": ["The VIr₃ in the mixture lies 19 meV per atom below a measured form, which is in space group Pm-3m (COD 1538096).", "The magnetic order is undecided, since the lowest states are too close to rank with confidence."]}, "run_times": {"relaxation_and_ground_state": ["The learned potential PET-OMat, first guess at the structure, which DFT may not use (8 atoms): 7 s on 4 vCPUs (Intel Xeon).", "Our DFT code, r²SCAN single point, 8 runs (8 atoms): from 17 s (360 k-points, light settings) to 53 s (512 k-points, spin-polarised, light settings) on 4 vCPUs (Intel Xeon), summing to 4.5 min.", "Our DFT code, r²SCAN single point, 16 runs (spin-polarised): from 12 s (16 atoms, 180 k-points, light settings) to 5.0 min (32 atoms, 192 k-points) on 16 vCPUs, summing to 16 min.", "Our DFT code, r²SCAN relaxation, 4 runs (spin-polarised): from 19 s (8 atoms, 336 k-points, 4 steps) to 96 s (32 atoms, 90 k-points, 4 steps) on 16 vCPUs, summing to 3.0 min.", "Our DFT code, r²SCAN single point with band energies (16 atoms, 384 k-points, bands at 320 k-points, spin-polarised): 2.4 min on 16 vCPUs (AMD EPYC).", "Our DFT code, r²SCAN single point with density of states (16 atoms, 108 k-points, 864-point k-mesh for the density of states, spin-polarised): 64 s on 16 vCPUs (AMD EPYC).", "Our DFT code, r²SCAN+SOC single point with density of states (16 atoms, 108 k-points, 864-point k-mesh for the density of states): 3.2 min on 16 vCPUs (AMD EPYC).", "Together these used 7.3 vCPU-hours."]}}